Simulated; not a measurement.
{"formula": "TaWO4", "space_group": "Cmmm", "property": "band gap", "method": {"name": "HSE06, without phonons or spin–orbit coupling", "program": "dft", "known_error": "In our one test on a magnet of a 4d or 5d metal HSE06's gap was about 2 eV wider than the measured one, and in 44 magnetic insulators of 3d metals it missed by 0.7 eV on average."}, "notes": ["Whether the gap is direct is judged in the zone of the magnetic cell, which is twice as large as the crystal's primitive cell and folds its bands.", "Spin–orbit coupling, which is left out, may change this gap.", "An atomic sphere holds only a third to three quarters of a 4d or 5d ion's spin.", "The remaining notes are on the crystal's structure and ground state.", "The gap in r²SCAN+U may be too narrow, but a U on Mo or W can also open a gap in a crystal that is really a metal.", "The magnetic orders were compared without spin–orbit coupling, which is strong on W, and can change which is lowest.", "r²SCAN+U can choose the wrong magnetic order, or give one to a crystal that really has none."], "caution": "Some of these results are doubtful; see the notes after them.", "structure": {"cell": {"a": 6.777, "b": 6.823, "c": 3.116}, "sites": [["Ta", "2a", 0, 0, 0], ["W", "2c", 0.5, 0, 0.5], ["O", "4g", 0.2887, 0, 0], ["O", "4j", 0, 0.1869, 0.5]], "relaxed_in": "r²SCAN+U (U = 3 eV on W)", "starting_structure": "a calculated one from the Alexandria database"}, "values": {"band_gap_eV": 0.52, "gap_type": "indirect", "least_direct_gap_eV": 0.73, "band_gap_with_spin_orbit_eV": null, "sizes_of_the_largest_moments_within_atomic_spheres_μB": {"W": 1.36}}, "ground_state": {"method": "r²SCAN+U", "program": "dft", "energy_above_hull_meV_per_atom": 76, "band_gap_eV": 0.7, "band_gap_with_spin_orbit_eV": 0.7, "magnetic_order": "antiferromagnetic"}, "notes_on_the_results": {"notes": ["HSE06 can hold up moments and open a false gap in a compound of a 4d or 5d metal that is really a metal, as many ruthenates and molybdates are.", "HSE06 with spin–orbit coupling isn't set up here for magnets. The change that the coupling makes in r²SCAN+U would leave a gap of 0.52 eV, but what it does to this partly filled shell there needn't hold in HSE06.", "The remaining notes are on the crystal's structure and ground state.", "Two compounds that might be among its lowest competing phases, W₈O₂₁ (from the Materials Project, space group Pbam, with 116 atoms in its primitive cell) and W₂₅O₇₃ (from the Materials Project, space group P2/c, with 196 atoms in its primitive cell), went uncalculated, so the energy above the hull may be too low.", "The lowest calculated mixture of competing phases rests on the fitted energy of W, with which that metal's compounds are usually off by 0.1 eV for each of its atoms, and seldom by over 0.3. Alloys and other metal-rich compounds of W are left out in r²SCAN+U, and one of them might lower the mixture.", "A U works against bonds between atoms of Mo or W, and favours moments in their place: in our tests with r²SCAN, it removed the pairs of MoO₂'s measured structure, and took the real La₂Mo₂O₇ from 9 to 67 meV per atom above the hull. Here such atoms have moments and lie near enough to bond, so those moments, the structure and any gap may be false, and the crystal may seem more stable than it is."]}, "run_times": {"this_property": ["HSE06 single point with band energies (12 atoms, 54 k-points, bands at 8 k-points, spin-polarised): 2.8 min on 16 vCPUs (Intel Xeon).", "PBEsol+U single point (12 atoms, 3×3×3 k-mesh, spin-polarised): 4 s on 4 vCPUs (AMD EPYC).", "HSE06 single point (12 atoms, 54 k-points, spin-polarised): 48 s on 16 vCPUs (AMD EPYC).", "Together these used 57 vCPU-minutes."]}}